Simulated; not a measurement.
{"material": "amorphous Si₀.₉Al₀.₁O₁.₉₅ on InAlAs₂", "family": "amorphous insulators on silicon, germanium and other cubic channels", "design": {"channel": "InAlAs2", "host": "Si", "guest": "Al", "share": 0.1, "nitrogen": 0}, "what": "one cell of amorphous Si₀.₉Al₀.₁O₁.₉₅", "formula": "Al4O78Si36", "method": "Quenched from the melt with the learned potential PET-MAD, which also gave the vibrations, and relaxed with its cell in r²SCAN (our DFT code). The gap with vibrations is from one snapshot, so its difference from the gap at rest is noisy. A gap is at Γ. It passes over one filled level for every 20 anions, and up to as many empty ones that are spread over fewer than ten atoms. The optical permittivity is from r²SCAN in VASP.", "check_against_measurements": {"summary": "This method failed its check, against internal photoemission from one group on 12 channels and photoemission from seven groups on silicon. Between channels, a change in the insulator's conduction edge over the channel's valence edge was 0.68 eV off (root mean square), where 0.5 was allowed and predicting no change gives 0.70. A change of insulator was 0.69 eV off for electrons, against 0.64, and 0.87 for holes, against 0.92. Without silica, both were about twice as far off as predicting no change. Against internal photoemission, the conduction edges of insulators other than silica lay 0.5 eV too low on silicon, on average, and 0.5 eV too high on germanium. Barriers for holes were 0.7 eV too high on average, and Al₂O₃'s and HfO₂'s on silicon 0.9 to 2.3 eV too high. Nine of the alloy channels weren't compared, SiGe among them. The channel's gap, which the barrier for electrons subtracts, is unchecked, as are the density, the permittivity and the bonds.", "properties": {}}, "caveats": ["By our own rule, a cell is partly crystallised if its cations' strongest Bragg peak is over half a perfect crystal's. Glassy ones have 0.15 to 0.4 of it, and some lie between.", "The hybrid's gaps of these glasses can miss those of real films by about 2 eV either way. Silica's is 9.9 eV against a measured 8.9 (Afanas'ev and Stesmans, 2000)."], "quench_ps": 13.8, "partly_crystallised": false, "density_g_cm3": 2.298, "optical_permittivity_zz": 2.185, "gap_ev": {"r2scan": 6.006, "hse06": 7.135, "dielectric_dependent_pbe0": 10.07, "dielectric_dependent_pbe0_with_vibrations": 9.767}, "cations": {"Al": {"anions_around": 4.0, "median_bond_angstrom": 1.748}, "Si": {"anions_around": 4.0, "median_bond_angstrom": 1.62}}, "largest_force_left_ev_angstrom": 0.052, "structure_from_learned_potential": {"lattice_angstrom": [[11.957, 0.0, 0.0], [0.0, 11.957, 0.0], [0.0, 0.0, 11.957]], "sites_fractional": [["O", 0.1273, 0.0274, 0.2136], ["O", 0.1054, 0.4128, 0.6279], ["O", 0.6567, 0.8107, 0.387], ["O", 0.3169, 0.4472, 0.9001], ["Si", 0.3641, 0.0036, 0.702], ["Si", 0.7379, 0.2265, 0.3594], ["Si", 0.7366, 0.7896, 0.4953], ["Si", 0.9444, 0.6488, 0.4032], ["O", 0.2039, 0.5924, 0.0269], ["O", 0.0954, 0.9335, 0.6007], ["O", 0.2612, 0.0595, 0.3874], ["Si", 0.6064, 0.0659, 0.7596], ["O", 0.4449, 0.1792, 0.424], ["O", 0.9747, 0.6819, 0.8837], ["Si", 0.9781, 0.4477, 0.6578], ["Si", 0.0373, 0.0518, 0.5674], ["Si", 0.5255, 0.7108, 0.5992], ["O", 0.9721, 0.5785, 0.6923], ["O", 0.2053, 0.6863, 0.3343], ["Si", 0.0106, 0.2919, 0.0384], ["O", 0.7423, 0.0362, 0.076], ["Si", 0.8484, 0.378, 0.8634], ["O", 0.4983, 0.9938, 0.7224], ["Si", 0.4098, 0.3931, 0.9922], ["O", 0.3504, 0.1231, 0.1962], ["O", 0.4179, 0.5167, 0.0531], ["Si", 0.1049, 0.51, 0.071], ["O", 0.5214, 0.3611, 0.9283], ["O", 0.6122, 0.7531, 0.1184], ["O", 0.2139, 0.2856, 0.2468], ["O", 0.4502, 0.4007, 0.4754], ["O", 0.1251, 0.8819, 0.3687], ["O", 0.0502, 0.0736, 0.4323], ["Si", 0.1003, 0.3575, 0.2534], ["O", 0.4759, 0.5876, 0.5804], ["O", 0.0362, 0.952, 0.0271], ["O", 0.1082, 0.7596, 0.7344], ["O", 0.4302, 0.3261, 0.2671], ["O", 0.7243, 0.3321, 0.8395], ["Si", 0.3373, 0.2554, 0.1963], ["Si", 0.0554, 0.6434, 0.7792], ["Si", 0.4873, 0.3039, 0.3886], ["O", 0.1516, 0.5525, 0.8073], ["Si", 0.7628, 0.9839, 0.9541], ["O", 0.4723, 0.7965, 0.5074], ["O", 0.3812, 0.7432, 0.0822], ["O", 0.7611, 0.8512, 0.9738], ["O", 0.0475, 0.3704, 0.3774], ["Si", 0.4884, 0.7768, 0.1624], ["O", 0.7589, 0.195, 0.2287], ["Si", 0.3247, 0.5746, 0.9699], ["Si", 0.6208, 0.2728, 0.903], ["Si", 0.6879, 0.7435, 0.0047], ["O", 0.1072, 0.1495, 0.6359], ["O", 0.8946, 0.3149, 0.9739], ["O", 0.101, 0.3901, 0.0024], ["O", 0.6618, 0.2275, 0.023], ["O", 0.6612, 0.718, 0.5842], ["Si", 0.1918, 0.6466, 0.4642], ["Al", 0.4598, 0.037, 0.2337], ["O", 0.2193, 0.7485, 0.5488], ["Si", 0.3833, 0.4913, 0.552], ["O", 0.9054, 0.4241, 0.5481], ["Si", 0.5219, 0.8337, 0.3874], ["O", 0.9882, 0.7227, 0.2978], ["O", 0.8368, 0.3137, 0.3812], ["O", 0.6914, 0.0843, 0.6556], ["O", 0.8497, 0.7207, 0.468], ["O", 0.2783, 0.5455, 0.4819], ["Si", 0.0078, 0.0518, 0.9398], ["O", 0.2012, 0.2859, 0.7646], ["O", 0.4863, 0.9561, 0.3509], ["O", 0.0454, 0.1674, 0.0029], ["Si", 0.475, 0.7476, 0.8536], ["Si", 0.3677, 0.8729, 0.0298], ["O", 0.9817, 0.5642, 0.062], ["O", 0.5696, 0.184, 0.8152], ["Al", 0.1777, 0.1405, 0.7773], ["O", 0.3513, 0.3001, 0.0671], ["O", 0.3086, 0.0843, 0.7923], ["O", 0.4933, 0.7547, 0.7225], ["O", 0.3318, 0.4401, 0.6642], ["O", 0.0819, 0.0494, 0.8308], ["Si", 0.8969, 0.606, 0.965], ["Si", 0.1133, 0.7737, 0.2886], ["Si", 0.1375, 0.9368, 0.1123], ["Al", 0.2318, 0.4341, 0.7707], ["Si", 0.682, 0.1446, 0.1296], ["Si", 0.1782, 0.8341, 0.6457], ["O", 0.7497, 0.1196, 0.4445], ["O", 0.9299, 0.3649, 0.7559], ["O", 0.5942, 0.7146, 0.9099], ["O", 0.4567, 0.9157, 0.1315], ["Si", 0.7772, 0.0473, 0.5569], ["O", 0.8433, 0.5087, 0.8896], ["O", 0.1362, 0.8107, 0.1614], ["Si", 0.9212, 0.4093, 0.4153], ["O", 0.8779, 0.0363, 0.9069], ["O", 0.3513, 0.0578, 0.5797], ["O", 0.7859, 0.6544, 0.0251], ["O", 0.6215, 0.2935, 0.3796], ["O", 0.0569, 0.6207, 0.4774], ["Al", 0.1716, 0.285, 0.6133], ["O", 0.0046, 0.3004, 0.1736], ["O", 0.7666, 0.9129, 0.5413], ["O", 0.4271, 0.8654, 0.9092], ["O", 0.127, 0.4812, 0.2014], ["Si", 0.1409, 0.0147, 0.3494], ["O", 0.2915, 0.8869, 0.6991], ["O", 0.8937, 0.5308, 0.3602], ["Si", 0.327, 0.1382, 0.4765], ["O", 0.2544, 0.941, 0.0394], ["O", 0.5694, 0.1126, 0.1884], ["O", 0.2593, 0.2499, 0.507], ["O", 0.9065, 0.0663, 0.5962], ["O", 0.4727, 0.7481, 0.2904], ["O", 0.3746, 0.6585, 0.878], ["O", 0.6678, 0.0013, 0.8608]]}, "structure_after_r2scan": {"lattice_angstrom": [[11.781, -0.03, 0.129], [-0.03, 12.019, -0.165], [0.129, -0.165, 12.082]], "sites_fractional": [["O", 0.125, 0.0234, 0.2201], ["O", 0.1022, 0.4072, 0.6177], ["O", 0.6589, 0.8108, 0.387], ["O", 0.3197, 0.4454, 0.9001], ["Si", 0.3659, 0.0062, 0.6975], ["Si", 0.7393, 0.2218, 0.3545], ["Si", 0.7376, 0.7949, 0.4943], ["Si", 0.9432, 0.6475, 0.4025], ["O", 0.2041, 0.5936, 0.0274], ["O", 0.0866, 0.9313, 0.6045], ["O", 0.2638, 0.0459, 0.3904], ["Si", 0.6089, 0.0609, 0.7594], ["O", 0.4426, 0.1759, 0.4099], ["O", 0.979, 0.6771, 0.8862], ["Si", 0.976, 0.4443, 0.6552], ["Si", 0.035, 0.0508, 0.5716], ["Si", 0.5241, 0.7154, 0.5971], ["O", 0.9732, 0.5744, 0.6935], ["O", 0.2085, 0.6881, 0.3318], ["Si", 0.0115, 0.2942, 0.042], ["O", 0.7145, 0.0295, 0.0661], ["Si", 0.8523, 0.3724, 0.8638], ["O", 0.4993, 0.9885, 0.7235], ["Si", 0.4076, 0.3905, 0.9938], ["O", 0.3433, 0.1227, 0.1972], ["O", 0.4163, 0.5143, 0.0551], ["Si", 0.1051, 0.5118, 0.0745], ["O", 0.5221, 0.3565, 0.9315], ["O", 0.6147, 0.7619, 0.115], ["O", 0.2063, 0.2871, 0.2437], ["O", 0.4493, 0.399, 0.4694], ["O", 0.1152, 0.8777, 0.3692], ["O", 0.051, 0.0715, 0.4387], ["Si", 0.0957, 0.3645, 0.2532], ["O", 0.4785, 0.5915, 0.5703], ["O", 0.0374, 0.9533, 0.0307], ["O", 0.1082, 0.7571, 0.7325], ["O", 0.4259, 0.3261, 0.2631], ["O", 0.7265, 0.3253, 0.8428], ["Si", 0.3315, 0.2543, 0.1936], ["Si", 0.0582, 0.6405, 0.7782], ["Si", 0.4852, 0.3022, 0.3801], ["O", 0.1567, 0.5523, 0.8032], ["Si", 0.7621, 0.981, 0.949], ["O", 0.4721, 0.8014, 0.5087], ["O", 0.3834, 0.7463, 0.0851], ["O", 0.7694, 0.8497, 0.9677], ["O", 0.0453, 0.3777, 0.378], ["Si", 0.4901, 0.7834, 0.1648], ["O", 0.7642, 0.1813, 0.2262], ["Si", 0.3274, 0.573, 0.972], ["Si", 0.6234, 0.2679, 0.9104], ["Si", 0.6913, 0.746, 0.0014], ["O", 0.1079, 0.1466, 0.6403], ["O", 0.9008, 0.307, 0.9678], ["O", 0.1034, 0.3912, 0.0057], ["O", 0.665, 0.2322, 0.0307], ["O", 0.6616, 0.7262, 0.5842], ["Si", 0.193, 0.6489, 0.4598], ["Al", 0.4553, 0.0438, 0.2437], ["O", 0.2179, 0.7525, 0.5442], ["Si", 0.3845, 0.4942, 0.5457], ["O", 0.897, 0.423, 0.55], ["Si", 0.5229, 0.8368, 0.3887], ["O", 0.9881, 0.7119, 0.2935], ["O", 0.8365, 0.3118, 0.3775], ["O", 0.6844, 0.0924, 0.6509], ["O", 0.853, 0.727, 0.4683], ["O", 0.2791, 0.5483, 0.4789], ["Si", 0.0119, 0.056, 0.9506], ["O", 0.2022, 0.2905, 0.7604], ["O", 0.4906, 0.9584, 0.3523], ["O", 0.0516, 0.1681, 0.0194], ["Si", 0.4778, 0.7469, 0.8541], ["Si", 0.3713, 0.8742, 0.0345], ["O", 0.9811, 0.566, 0.066], ["O", 0.5719, 0.1716, 0.8305], ["Al", 0.1785, 0.1457, 0.778], ["O", 0.3465, 0.2977, 0.0658], ["O", 0.3117, 0.092, 0.7859], ["O", 0.4887, 0.752, 0.7228], ["O", 0.3355, 0.445, 0.659], ["O", 0.0843, 0.0579, 0.8393], ["Si", 0.8997, 0.6035, 0.9678], ["Si", 0.1121, 0.7696, 0.2865], ["Si", 0.1365, 0.9349, 0.1161], ["Al", 0.2399, 0.4355, 0.7697], ["Si", 0.6765, 0.1436, 0.1299], ["Si", 0.1742, 0.8349, 0.6442], ["O", 0.75, 0.1208, 0.4424], ["O", 0.9308, 0.3616, 0.7526], ["O", 0.5989, 0.7155, 0.9063], ["O", 0.4566, 0.9203, 0.1371], ["Si", 0.7744, 0.0532, 0.5544], ["O", 0.8482, 0.5016, 0.8964], ["O", 0.1346, 0.8094, 0.1617], ["Si", 0.9156, 0.4106, 0.4179], ["O", 0.8794, 0.0447, 0.9217], ["O", 0.3647, 0.059, 0.5761], ["O", 0.7857, 0.655, 0.0242], ["O", 0.6213, 0.2901, 0.3706], ["O", 0.0565, 0.6207, 0.4737], ["Al", 0.1703, 0.2819, 0.6124], ["O", 0.9952, 0.3135, 0.1746], ["O", 0.7662, 0.9196, 0.5379], ["O", 0.4307, 0.8644, 0.9134], ["O", 0.1281, 0.4859, 0.2029], ["Si", 0.1388, 0.0085, 0.3529], ["O", 0.2874, 0.8933, 0.6945], ["O", 0.8847, 0.5301, 0.3668], ["Si", 0.3294, 0.1319, 0.4743], ["O", 0.2556, 0.9401, 0.0433], ["O", 0.562, 0.1244, 0.1951], ["O", 0.2586, 0.2417, 0.5062], ["O", 0.9027, 0.0738, 0.5988], ["O", 0.4736, 0.7523, 0.2904], ["O", 0.3793, 0.6554, 0.8824], ["O", 0.6821, 0.9896, 0.8433]]}, "run_times": ["r²SCAN and HSE06 on the channel's crystal in our DFT code (8 atoms): 322 s on 16 vCPUs (Intel Xeon).", "melt, quench and vibrations of the glass with PET-MAD, 6 runs (118 atoms): 2,426 to 2,746 s each on 4 vCPUs (AMD EPYC).", "r²SCAN relaxation of the glass in our DFT code, 6 runs (118 atoms): 82 to 181 s each on 16 vCPUs (AMD EPYC, Intel Xeon).", "levels of the glass in our DFT code, once with HSE06 and twice with dielectric-dependent PBE0, 6 runs (118 atoms): 219 to 574 s each on 16 vCPUs (AMD EPYC, Intel Xeon).", "melt and quench of the insulator on the channel with PET-MAD, 10 runs (262 atoms): 697 to 2,441 s each on 16 vCPUs (AMD EPYC, Intel Xeon).", "r²SCAN relaxation of the stack in our DFT code, 10 runs (262 atoms): 252 to 431 s each on 16 vCPUs (AMD EPYC, Intel Xeon)."]}